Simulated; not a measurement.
{"formula": "Ni4GaGe3", "space_group": "Cm", "property": "plasma frequency and Fermi velocity", "method": {"name": "r²SCAN", "program": "The DFT code and BoltzTraP2 26.3.1", "known_error": "In our tests on 28 metals, its plasma frequencies missed the measured ones by 13% in the median and were mostly too high, most of all in the magnets Fe and FeSn, at 1.7 and 2.6 times the measured."}, "notes": ["BoltzTraP2 interpolated the bands from 4340 irreducible k-points. The sums over the Fermi surface are at 300 K, without spin–orbit coupling. The plasma frequency is Drude's, unscreened. All electrons are taken to have one mean free path λ, which isn't calculated. Correlations that make electrons heavier are left out."], "caution": "The crystal's structure or ground state is in some doubt; see the notes after the results.", "values": {"plasma_frequency_eV": 4.96, "rms_fermi_velocity_1e5_m_per_s": 5.35, "resistivity_times_mean_free_path_1e-16_ohm_m2": 11.4, "lowest_plasma_frequency_eV": 3.75, "highest_plasma_frequency_eV": 6.41, "resistivity_times_mean_free_path_along_best_axis_1e-16_ohm_m2": 7.85, "resistivity_times_mean_free_path_along_worst_axis_1e-16_ohm_m2": 17.5}, "structure": {"cell": {"a": 11.599, "b": 3.822, "c": 4.865, "beta": 101.68}, "sites": [["Ni", "2a", 0, 0, 0], ["Ni", "2a", -0.0001, 0, 0.5012], ["Ni", "2a", 0.2036, 0, 0.8308], ["Ni", "2a", 0.7912, 0, 0.1696], ["Ga", "2a", 0.4253, 0, 0.206], ["Ge", "2a", 0.1851, 0, 0.3267], ["Ge", "2a", 0.5682, 0, 0.792], ["Ge", "2a", 0.8138, 0, 0.6768]], "relaxed_in": "r²SCAN", "starting_structure": "a calculated one from the Alexandria database"}, "ground_state": {"method": "r²SCAN", "program": "dft", "energy_above_hull_meV_per_atom": 26, "magnetic_order": "none"}, "notes_on_the_results": {"notes": ["The plasma frequency is 6.41 eV along b, 4.33 at 3° from c and 3.75 at 3° from the normal to the bc plane, with a root mean square of 4.96. On their own k-mesh, these sums have 0.44 states per eV and atom at the Fermi level.", "The resistivity times λ is 7.85 × 10⁻¹⁶ Ω m² along b, 12.8 at 4° from c and 17.5 at 4° from the normal to the bc plane, with a harmonic mean of 11.4.", "The remaining notes are on the crystal's structure and ground state.", "Another structure of this formula, one from the Materials Project in space group Pmc2_1, lies 5 meV per atom below the crystal."]}, "run_times": {"this_property": ["r²SCAN single point with band energies, 9 runs (8 atoms, 420 k-points): from 14 s (bands at 199 k-points) to 35 s (bands at 1,446 k-points) on 16 vCPUs (AMD EPYC), summing to 3.8 min.", "BoltzTraP2, band interpolation and Boltzmann transport, 3 runs (8 atoms, 6 bands): from 6 s (199 irreducible k-points) to 12 s (1,403 irreducible k-points) on 4 vCPUs (Intel Xeon), summing to 24 s.", "BoltzTraP2, band interpolation and Boltzmann transport (8 atoms, 6 bands, 4,340 irreducible k-points): 66 s on 32 vCPUs (AMD EPYC).", "Together these used 98 vCPU-minutes."]}}